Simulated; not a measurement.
{"formula": "Mn6C2N", "space_group": "P-31m", "property": "magnetic moments under pressure", "method": {"name": "r²SCAN, from cells of slightly less and more volume with the shape and atoms relaxed, at 0 K", "program": "dft", "known_error": "In our tests of r²SCAN on three strongly magnetic metals, the net moment's fall with pressure was within 12% of the measured one in two of them, but three times too small in YFe₂, and in 29 crystals whose d ln m/d ln V was 1 or more, another meta-GGA found no magnetic order in half, and typically differed by a factor of two in the rest."}, "notes": ["r²SCAN can give V, Cr or Mn moments that are too large, or that the real metal lacks, and may then make it far too soft. In one test, on ten metals in which a third or more of the atoms were of those elements and had at least 1 μB, three bulk moduli were 24 to 43% below the measured ones, and the rest within 18%.", "The remaining notes are on the crystal's structure and ground state.", "r²SCAN can give a metal moments that are too large, or that the real one lacks, and can choose the wrong order."], "caution": "Some of these results are doubtful; see the notes after them.", "values": {"log_moment_slope_with_log_volume": 0.96, "hydrostatic_bulk_modulus_GPa": 185}, "structure": {"cell": {"a": 4.904, "c": 4.417}, "sites": [["Mn", "6k", 0.3348, 0, 0.2508], ["C", "2c", "1/3", "2/3", 0], ["N", "1b", 0, 0, 0.5]], "relaxed_in": "r²SCAN", "starting_structure": "a calculated one, made by putting other elements into a structure from the Materials Project or the Crystallography Open Database and relaxing it with the learned potential PET-OMat"}, "ground_state": {"method": "r²SCAN", "program": "dft", "energy_above_hull_meV_per_atom": 69, "magnetic_order": "ferromagnetic"}, "notes_on_the_results": {"notes": ["With 2% less and more volume (steps of 0.02 in ln V), and the shape and atoms relaxed, in the same magnetic order, the pressure changes by +3.78 and −3.62 GPa, which is a bulk modulus of 185 GPa. Each 1% of volume changes a by 0.34% and c by 0.33%.", "The integral of the spin density's size, which is 1.97 μB per atom, changes by −2.04% when squeezed and by +1.78% when stretched, so d ln m/d ln V is 0.96. The net moment changes by −0.289 and +0.242 μB per formula unit.", "Its elastic constants give a hydrostatic bulk modulus of 176 GPa instead, so the modulus and any slopes are rough."]}, "run_times": {"this_property": ["r²SCAN relaxation in a fixed cell, 5 runs (9 atoms, 1,100 k-points, spin-polarised): from 12 s (3 steps) to 22 s (4 steps) on 16 vCPUs (AMD EPYC), summing to 84 s."]}}